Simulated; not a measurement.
{"formula": "CsGaTiO4", "space_group": "Cm", "property": "refractive index and optical absorption", "method": {"name": "r²SCAN by independent particles, moved to HSE06's gap, without excitons, local fields, phonons or spin–orbit coupling", "program": "dft", "known_error": "In our tests on 54 crystals with direct gaps over 1.2 eV, it missed the refractive index measured below the gap by 3% on average, while Abbe numbers were about a quarter too high, and absorption near the edge was often only half the measured."}, "notes": ["The onsets share the error of HSE06's gap. In our tests on 35 oxides of early transition metals to which it gave over 4 eV, HSE06's gap was always wider than the measured one, mostly an edge of absorption, by 1.0 eV on average.", "Coordinates of k are in the reciprocal axes of the conventional cell.", "The remaining notes are on the crystal's structure and ground state.", "In a wide-gap oxide of Ti, V, Nb, Ta, Mo or W, the gap in r²SCAN is typically 0 to 15% below the measured edge of absorption, by our tests."], "caution": "The crystal's structure or ground state is in some doubt; see the notes after the results.", "structure": {"cell": {"a": 11.415, "b": 9.436, "c": 5.694, "beta": 120.33}, "sites": [["Cs", "2a", 0, 0, 0], ["Cs", "2a", 0.4207, 0, 0.9087], ["Ga", "4b", 0.1251, 0.312, 0.6321], ["Ti", "4b", 0.293, 0.3073, 0.3043], ["O", "2a", 0.6005, 0, 0.6004], ["O", "2a", 0.7798, 0, 0.2951], ["O", "4b", 0.171, 0.2374, 0.3896], ["O", "4b", 0.2551, 0.2468, 0.9726], ["O", "4b", 0.4624, 0.2635, 0.5661]], "relaxed_in": "r²SCAN", "starting_structure": "a guess, made by putting other elements into another crystal's structure, and relaxing or resizing it with learned potentials"}, "values": {"refractive_index_at_long_wavelengths": 1.72, "electronic_permittivity": 2.97, "refractive_index_at_589_nm": 1.75, "refractive_index_at_589_nm_by_polarisation": {"along b": 1.74, "at 8° from a": 1.76, "nearly perpendicular to the ab plane": 1.76}, "birefringence_at_long_wavelengths": 0.025, "birefringence_at_589_nm": 0.026, "abbe_number": 39, "onset_of_direct_absorption_at_1_per_μm_eV": 5.76, "onset_above_band_gap_eV": 0.13, "onset_of_direct_absorption_at_10_per_μm_eV": 6.23, "direct_absorption_at_589_nm_per_μm": 0, "efficiency_of_an_ideal_solar_cell_0.5_μm_thick_by_direct_absorption_percent": 0.0}, "measured": ["Measured on CsGaTiO4 (alloy, Pbcm): refractive index 1.772 (at 589 nm, middle principal value, immersion).", "Measured on CsGaTiO4 (alloy, Pbcm): refractive index 1.776 (at 589 nm, greatest principal value, immersion)."], "ground_state": {"method": "r²SCAN", "program": "dft", "energy_above_hull_meV_per_atom": 0, "magnetic_order": "none"}, "notes_on_the_results": {"notes": ["Every transition is moved up by 1.21 eV, which makes the least direct gap 5.76 eV, as in HSE06. The band gap in HSE06 is 5.64 eV, and without phonons nothing is absorbed between the two.", "The transition across r²SCAN's least direct gap, at a point near k = (0.67, 0, −0.5), is weak: its Kane energy 2|p|²/m is 0.02 eV, as a mean over polarisations. The first transition at that point whose mean Kane energy is 1 eV or more lies 1.28 eV higher.", "Some polarisation reaches 1 per μm at 5.76 eV, and at 5.94 eV all of them do, a spread of 0.18 eV. The first polarisation lies along b and the last at 3° from c, 90° apart.", "Up to 13 eV, the mean ε₂, smoothed by 0.1 eV, has peaks of 2.7 at 6.6 eV, 3.4 at 7.2 eV, 4.0 at 8.5 eV and 4.1 at 9.9 eV.", "The remaining notes are on the crystal's structure and ground state.", "The crystal's relaxation moved far from the starting structure."]}, "run_times": {"this_property": ["HSE06 single point with band energies (14 atoms, 24 k-points, bands at 5 k-points): 20 s on 16 vCPUs (Intel Xeon).", "r²SCAN single point with independent-particle optics (14 atoms, 75 k-points, 120 bands, k·p interpolation between the k-points): 2.1 min on 4 vCPUs (Intel Xeon).", "r²SCAN single point with independent-particle optics (14 atoms, 75 k-points, 1 k-point for the optics, 42 empty bands): 68 s on 4 vCPUs (Intel Xeon).", "Together these used 18 vCPU-minutes."]}}